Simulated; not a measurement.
{"formula": "Sc4IrCu3", "space_group": "R-3m", "property": "optical response and colour of a metal", "method": {"name": "r²SCAN", "program": "dft", "known_error": "In our tests on 21 metals, its reflectance near 633 nm missed the measured one by 4 percentage points in the median, but by 19 to 28 in copper, TiN and AuAl₂, and in an earlier test by 38 in VN."}, "notes": ["The spectrum is that of independent particles, without local fields or spin–orbit coupling. The free electrons' damping isn't calculated, but taken as 0.1 eV. The transitions between bands are smeared by 0.1 eV, and their lifetimes, which would smooth peaks and dips, are left out.", "A reflectance is a flat surface's at normal incidence, and the colour is that of its mirror reflection in daylight. They and ε are means over polarisations. The film is free-standing and has that mean ε, and the sunlight is AM1.5G. The sphere is far smaller than the wavelength, and a value for a range is a mean over photon energy. The dip is the lowest clear local minimum from 390 to 750 nm, and its place is only rough.", "r²SCAN puts the filled d bands of Cu too high, so any transitions from them begin too low, in a true metal by some tenths of an eV.", "The lowest plasmon is taken as the first energy at which ε₁ rises through zero with an ε₂ under 2, or under 5 if that zero is sharp. The strongest peak of energy loss can lie far higher. Over 8 eV ε₁ often grazes zero, so the plasmon can be many eV wide, and another zero could have counted. Its energy hasn't been tested against measurement."], "caution": "The crystal's structure or ground state is in some doubt; see the notes after the results.", "structure": {"cell": {"a": 4.566, "c": 22.402}, "sites": [["Sc", "6c", 0, 0, 0.1238], ["Sc", "6c", 0, 0, 0.3741], ["Ir", "3a", 0, 0, 0], ["Cu", "3b", 0, 0, 0.5], ["Cu", "6c", 0, 0, 0.2503]], "relaxed_in": "r²SCAN", "starting_structure": "a guess, made by putting other elements into another crystal's structure, and relaxing or resizing it with learned potentials"}, "values": {"unscreened_plasma_energy_of_free_electrons_eV": 4.41, "polarisation_of_plasmon_and_onset": "none, as they are those of the mean ε", "lowest_plasmon_eV": 13.65, "interband_onset_eV": null, "reflectance_percent": {"450 nm": 35, "550 nm": 39, "633 nm": 46, "650 nm": 47}, "permittivity_at_633_nm": {"ε1": -1.7, "ε2": 10}, "dip_in_reflectance": {"wavelength_nm": 400, "reflectance_percent": 32}, "interband_ε2": {"0.5 eV": 75, "0.75 eV": 36, "1 eV": 16, "1.25 eV": 13, "1.5 eV": 9.5, "2 eV": 9.8, "3 eV": 7.7, "5 eV": 11}, "plasmonic_quality_−ε1/ε2_at_633_nm": 0.17, "colour_CIELAB": {"L*": 70, "a*": 4, "b*": 7, "C*": 8}, "sunlight_absorbed_by_an_opaque_piece_percent": 43, "daylight_through_a_10_nm_film_percent": 44, "width_of_hyperbolic_range_eV": 0.0, "absorption_of_a_small_sphere_in_water_um2_per_um3": {"400 to 700 nm": 23, "700 to 1350 nm": 9.1}, "mean_interband_ε2_from_800_to_2500_nm": 26}, "ground_state": {"method": "r²SCAN", "program": "dft", "energy_above_hull_meV_per_atom": 0, "magnetic_order": "none"}, "notes_on_the_results": {"notes": ["The mean ε₁ first rises through zero at 2.23 eV, but with an ε₂ of 8.7 that is too damped to count as a plasmon. The lowest zero that is sharp, or has little loss, is the plasmon at 13.65 eV.", "Up to 8 eV, the mean ε₂ of the transitions between bands has a local peak of 13 at 4.5 eV. It is already over 1 at 0.3 eV, the lowest energy that is looked at, so no onset is given. A clear window, in which it stays under 1 just above the plasmon, is looked for only where the plasmon lies under 5 eV.", "At 633 nm, depending on the polarisation, it reflects 45% across c and 48% along c, a contrast of 3 points.", "The absorption of a small sphere of it in water has no strong, clear peak between 0.5 and 5 eV. The sphere's plasmon needs ε₁ near −3.5 and a small ε₂.", "From 4.65 eV to 4.87 eV, ε₁ is negative for one polarisation and positive for another. But to count as hyperbolic it has to be larger in size than ε₂ in both, and no such range is 0.05 eV wide. Within that stretch it comes nearest at 4.72 eV, where ε is 0.52 + 11i across c and −0.29 + 11i along c.", "The remaining notes are on the crystal's structure and ground state.", "Learned potentials relaxed some other structures of this formula and put them higher, and DFT didn't calculate them, so one may still be lower."]}, "run_times": {"this_property": ["r²SCAN single point with independent-particle optics (8 atoms, 500 k-points, 66 empty bands): 34 min on 4 vCPUs (AMD EPYC)."]}}